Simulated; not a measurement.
{"series": "Core levels after a step on α-cristobalite SiO₂(101) with 4.9 single silanols per nm²: first ZrL₄ binds at O–H and loses L as HL; and in this step H₂O replaces the grafted group's L with OH, releasing HL", "what_changes": "the ligand L", "about": "These values are gathered from the members' own records, and the series may have further members that aren't given here. A pair of members is compared in the methods that have both. The methods disagree on it if two put it in opposite orders, each by more than any stated margin, and it's otherwise too close to tell if one is within that margin. Signs are counted likewise. A percentage is null where the mean size is within the margin. Agreement between methods doesn't show that they're right.", "quantities": [{"quantity": "Zr 3d5/2 binding energy from the clean face's vacuum level, in eV", "methods_and_checks": ["Plane-wave PAW DFT in VASP 6.6.1, as the difference of total energies with and without a core hole, corrected on a surface for the hole's periodic images. Each functional takes the same structure, which r²SCAN+rVV10 in our DFT code relaxed, mostly from a learned potential's proposal. Each element's binding energies are tied to one measured line, so the functionals' agreement on their size shows little, and it's their changes between members that test them. The runs have a frozen core, and on our test molecules r²SCAN's 2p shifts of Al, Si, P and S were on average 6 to 7% larger than all-electron PySCF's, by up to 0.6 eV, and some metals' were off by as large a share or more. A small shift whose initial- and final-state parts nearly cancel can be off by a larger one. A member with unlike atoms of an element gives the sort that its note names. Unless the quantity names an element, that atom can be of another element from one member to the next, as the one that binds comes first. Outside metals each face has its own zero, its vacuum level, so a change of binding energy between faces includes that of their potentials, and spectra wouldn't show it as it stands. Members can differ in their site and coverage, and their own records have the known errors."], "members": [{"member": "Cl", "note": "3d5/2 of Zr in Cl2HOZr, bonded to O and 2 Cl, and to 2 O of the surface; its sort is unchecked against measurements", "r²SCAN": 187.94, "HSE06": 187.98, "PBEsol": 187.54}, {"member": "NEtMe", "note": "3d5/2 of Zr in C6H17N2OZr, bonded to 2 N and O, and to 2 O of the surface; its sort is unchecked against measurements", "r²SCAN": 186.31, "HSE06": 186.33, "PBEsol": 186.0}, {"member": "NMe₂", "note": "3d5/2 of Zr in C4H13N2OZr, bonded to 2 N and O, and to 2 O of the surface; its own record has a doubt; its sort is unchecked against measurements", "r²SCAN": 187.04, "HSE06": 187.06, "PBEsol": 186.72}], "agreement": {"margin": 0.1, "all methods": {"on_each_member's_sign": {"agree": 3, "disagree": 0}, "on_each_pair's_order": {"agree": 3, "disagree": 0}}, "HSE06 against r²SCAN": {"on_each_member's_sign": {"agree": 3, "disagree": 0}, "on_each_pair's_order": {"agree": 3, "disagree": 0}, "mean_difference": 0.0267, "mean_absolute_difference_as_percent_of_the_mean_size": 0.0, "mean_absolute_difference_in_changes_between_members_as_percent_of_their_mean_size": 1.2}, "PBEsol against r²SCAN": {"on_each_member's_sign": {"agree": 3, "disagree": 0}, "on_each_pair's_order": {"agree": 3, "disagree": 0}, "mean_difference": -0.343, "mean_absolute_difference_as_percent_of_the_mean_size": 0.2, "mean_absolute_difference_in_changes_between_members_as_percent_of_their_mean_size": 5.5}}}, {"quantity": "O 1s binding energy from the clean face's vacuum level, in eV", "methods_and_checks": ["Plane-wave PAW DFT in VASP 6.6.1, as the difference of total energies with and without a core hole, corrected on a surface for the hole's periodic images. Each functional takes the same structure, which r²SCAN+rVV10 in our DFT code relaxed, mostly from a learned potential's proposal. Each element's binding energies are tied to one measured line, so the functionals' agreement on their size shows little, and it's their changes between members that test them. The runs have a frozen core, and on our test molecules r²SCAN's 2p shifts of Al, Si, P and S were on average 6 to 7% larger than all-electron PySCF's, by up to 0.6 eV, and some metals' were off by as large a share or more. A small shift whose initial- and final-state parts nearly cancel can be off by a larger one. A member with unlike atoms of an element gives the sort that its note names. Unless the quantity names an element, that atom can be of another element from one member to the next, as the one that binds comes first. Outside metals each face has its own zero, its vacuum level, so a change of binding energy between faces includes that of their potentials, and spectra wouldn't show it as it stands. Members can differ in their site and coverage, and their own records have the known errors."], "members": [{"member": "Cl", "note": "1s of O in Cl2HOZr, bonded to H and Zr; its sort is unchecked against measurements", "r²SCAN": 536.93, "HSE06": 536.92, "PBEsol": 536.94}, {"member": "NEtMe", "note": "1s of O in C6H17N2OZr, bonded to H and Zr; its sort is unchecked against measurements", "r²SCAN": 536.98, "HSE06": 536.97, "PBEsol": 537.0}, {"member": "NMe₂", "note": "1s of O in C4H13N2OZr, bonded to H and Zr; its own record has a doubt; its sort is unchecked against measurements", "r²SCAN": 537.37, "HSE06": 537.37, "PBEsol": 537.42}], "agreement": {"margin": 0.1, "all methods": {"on_each_member's_sign": {"agree": 3, "disagree": 0}, "on_each_pair's_order": {"agree": 2, "disagree": 0, "too_close_to_tell": 1}}, "HSE06 against r²SCAN": {"on_each_member's_sign": {"agree": 3, "disagree": 0}, "on_each_pair's_order": {"agree": 2, "disagree": 0, "too_close_to_tell": 1}, "mean_difference": -0.00667, "mean_absolute_difference_as_percent_of_the_mean_size": 0.0, "mean_absolute_difference_in_changes_between_members_as_percent_of_their_mean_size": 2.3}, "PBEsol against r²SCAN": {"on_each_member's_sign": {"agree": 3, "disagree": 0}, "on_each_pair's_order": {"agree": 2, "disagree": 0, "too_close_to_tell": 1}, "mean_difference": 0.0267, "mean_absolute_difference_as_percent_of_the_mean_size": 0.0, "mean_absolute_difference_in_changes_between_members_as_percent_of_their_mean_size": 9.1}}}, {"quantity": "shift from the substrate's own line, of a surface atom that the species has changed, in eV", "methods_and_checks": ["Plane-wave PAW DFT in VASP 6.6.1, as the difference of total energies with and without a core hole, corrected on a surface for the hole's periodic images. Each functional takes the same structure, which r²SCAN+rVV10 in our DFT code relaxed, mostly from a learned potential's proposal. Each element's binding energies are tied to one measured line, so the functionals' agreement on their size shows little, and it's their changes between members that test them. The runs have a frozen core, and on our test molecules r²SCAN's 2p shifts of Al, Si, P and S were on average 6 to 7% larger than all-electron PySCF's, by up to 0.6 eV, and some metals' were off by as large a share or more. A small shift whose initial- and final-state parts nearly cancel can be off by a larger one. A member with unlike atoms of an element gives the sort that its note names. Unless the quantity names an element, that atom can be of another element from one member to the next, as the one that binds comes first. Outside metals each face has its own zero, its vacuum level, so a change of binding energy between faces includes that of their potentials, and spectra wouldn't show it as it stands. Members can differ in their site and coverage, and their own records have the known errors."], "members": [{"member": "Cl", "note": "1s of surface O bonded to Si, and to Zr of the species; its sort is unchecked against measurements", "r²SCAN": -1.01, "HSE06": -1.0, "PBEsol": -0.96}, {"member": "NEtMe", "note": "1s of surface O bonded to Si, and to Zr of the species; its sort is unchecked against measurements", "r²SCAN": -1.73, "HSE06": -1.72, "PBEsol": -1.66}, {"member": "NMe₂", "note": "1s of surface O bonded to Si, and to Zr of the species; its own record has a doubt; its sort is unchecked against measurements", "r²SCAN": -1.15, "HSE06": -1.15, "PBEsol": -1.08}], "agreement": {"margin": 0.1, "all methods": {"on_each_member's_sign": {"agree": 3, "disagree": 0}, "on_each_pair's_order": {"agree": 3, "disagree": 0}}, "HSE06 against r²SCAN": {"on_each_member's_sign": {"agree": 3, "disagree": 0}, "on_each_pair's_order": {"agree": 3, "disagree": 0}, "mean_difference": 0.00667, "mean_absolute_difference_as_percent_of_the_mean_size": 0.5, "mean_absolute_difference_in_changes_between_members_as_percent_of_their_mean_size": 1.4}, "PBEsol against r²SCAN": {"on_each_member's_sign": {"agree": 3, "disagree": 0}, "on_each_pair's_order": {"agree": 3, "disagree": 0}, "mean_difference": 0.0633, "mean_absolute_difference_as_percent_of_the_mean_size": 4.9, "mean_absolute_difference_in_changes_between_members_as_percent_of_their_mean_size": 2.8}}}, {"quantity": "N 1s binding energy from the clean face's vacuum level, in eV", "methods_and_checks": ["Plane-wave PAW DFT in VASP 6.6.1, as the difference of total energies with and without a core hole, corrected on a surface for the hole's periodic images. Each functional takes the same structure, which r²SCAN+rVV10 in our DFT code relaxed, mostly from a learned potential's proposal. Each element's binding energies are tied to one measured line, so the functionals' agreement on their size shows little, and it's their changes between members that test them. The runs have a frozen core, and on our test molecules r²SCAN's 2p shifts of Al, Si, P and S were on average 6 to 7% larger than all-electron PySCF's, by up to 0.6 eV, and some metals' were off by as large a share or more. A small shift whose initial- and final-state parts nearly cancel can be off by a larger one. A member with unlike atoms of an element gives the sort that its note names. Unless the quantity names an element, that atom can be of another element from one member to the next, as the one that binds comes first. Outside metals each face has its own zero, its vacuum level, so a change of binding energy between faces includes that of their potentials, and spectra wouldn't show it as it stands. Members can differ in their site and coverage, and their own records have the known errors."], "members": [{"member": "NEtMe", "note": "1s of N in C6H17N2OZr, bonded to 2 C and Zr; its sort is unchecked against measurements", "r²SCAN": 402.74, "HSE06": 402.76, "PBEsol": 402.92}, {"member": "NMe₂", "note": "1s of N in C4H13N2OZr, bonded to 2 C and Zr; its own record has a doubt; its sort is unchecked against measurements", "r²SCAN": 403.42, "HSE06": 403.48, "PBEsol": 403.59}], "agreement": {"margin": 0.1, "all methods": {"on_each_member's_sign": {"agree": 2, "disagree": 0}, "on_each_pair's_order": {"agree": 1, "disagree": 0}}, "HSE06 against r²SCAN": {"on_each_member's_sign": {"agree": 2, "disagree": 0}, "on_each_pair's_order": {"agree": 1, "disagree": 0}, "mean_difference": 0.04, "mean_absolute_difference_as_percent_of_the_mean_size": 0.0, "mean_absolute_difference_in_changes_between_members_as_percent_of_their_mean_size": 5.9}, "PBEsol against r²SCAN": {"on_each_member's_sign": {"agree": 2, "disagree": 0}, "on_each_pair's_order": {"agree": 1, "disagree": 0}, "mean_difference": 0.175, "mean_absolute_difference_as_percent_of_the_mean_size": 0.0, "mean_absolute_difference_in_changes_between_members_as_percent_of_their_mean_size": 1.5}}}, {"quantity": "C 1s binding energy from the clean face's vacuum level, in eV", "methods_and_checks": ["Plane-wave PAW DFT in VASP 6.6.1, as the difference of total energies with and without a core hole, corrected on a surface for the hole's periodic images. Each functional takes the same structure, which r²SCAN+rVV10 in our DFT code relaxed, mostly from a learned potential's proposal. Each element's binding energies are tied to one measured line, so the functionals' agreement on their size shows little, and it's their changes between members that test them. The runs have a frozen core, and on our test molecules r²SCAN's 2p shifts of Al, Si, P and S were on average 6 to 7% larger than all-electron PySCF's, by up to 0.6 eV, and some metals' were off by as large a share or more. A small shift whose initial- and final-state parts nearly cancel can be off by a larger one. A member with unlike atoms of an element gives the sort that its note names. Unless the quantity names an element, that atom can be of another element from one member to the next, as the one that binds comes first. Outside metals each face has its own zero, its vacuum level, so a change of binding energy between faces includes that of their potentials, and spectra wouldn't show it as it stands. Members can differ in their site and coverage, and their own records have the known errors."], "members": [{"member": "NEtMe", "note": "1s of C in C6H17N2OZr, bonded to 2 H, N and C; its sort is unchecked against measurements", "r²SCAN": 290.64, "HSE06": 290.67, "PBEsol": 290.64}, {"member": "NMe₂", "note": "1s of C in C4H13N2OZr, bonded to 3 H and N; the mean of 3 at 291.04 and 1 at 291.64 in r²SCAN; its own record has a doubt; its sort is unchecked against measurements", "r²SCAN": 291.19, "HSE06": 291.21, "PBEsol": 291.16}], "agreement": {"margin": 0.1, "all methods": {"on_each_member's_sign": {"agree": 2, "disagree": 0}, "on_each_pair's_order": {"agree": 1, "disagree": 0}}, "HSE06 against r²SCAN": {"on_each_member's_sign": {"agree": 2, "disagree": 0}, "on_each_pair's_order": {"agree": 1, "disagree": 0}, "mean_difference": 0.025, "mean_absolute_difference_as_percent_of_the_mean_size": 0.0, "mean_absolute_difference_in_changes_between_members_as_percent_of_their_mean_size": 1.8}, "PBEsol against r²SCAN": {"on_each_member's_sign": {"agree": 2, "disagree": 0}, "on_each_pair's_order": {"agree": 1, "disagree": 0}, "mean_difference": -0.015, "mean_absolute_difference_as_percent_of_the_mean_size": 0.0, "mean_absolute_difference_in_changes_between_members_as_percent_of_their_mean_size": 5.5}}}]}